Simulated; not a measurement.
{"material": "Hf0.5Zr0.5O2 with Al on 12.5% of the cation sites and F on 6.25% of the anion sites, stress-free", "wanted": "its permittivity, stiffness and piezoelectric constants", "series": ["Hf0.5Zr0.5O2 with n Al on cation sites and n F on anion sites, in a cell of 32 formula units, stress-free: the number n changes", "Fluorite oxides with 4 Al on cation sites and 4 F on anion sites, in a cell of 32 formula units, stress-free: the host changes", "Hf0.5Zr0.5O2 with 4 X on cation sites and 4 F on anion sites, in a cell of 32 formula units, stress-free: the element X changes"], "method": "Plane-wave PAW DFT in our DFT code, at 0 K, in a neutral periodic cell of 32 formula units, Hf14Zr14Al4O60F4, with a smooth cutoff centred at 570 eV (510 in HSE06). Structures were searched with the learned potential PET-MAD, and relaxed on the forces of r²SCAN+rVV10. The cations are in one fixed quasi-random arrangement. Vacancies and guest anions are on the lowest sites that a search of each stress-free phase found. The search for the tetragonal phase leans against forms in which Hf and Zr lose their eighth bond, so such a form can lie lower. The cell's edges are relaxed and its angles held, but for the monoclinic one. Values in r²SCAN, PBEsol, LDA and HSE06 are each relaxed again in that functional, on its own lattice. Gaps are between the last filled and the first empty level on four k-points that include Γ, after a search for lower electronic states. Optical permittivities and Born charges are by perturbation theory, on k-points that our DFT code refines. The ions' harmonic response, the stiffness and the Berry phases are by finite differences on the k-point (¼, ¼, ¼), and in HSE06 on those four points.", "definitions": "Permittivities are relative and at fixed strain, stiffnesses are at fixed field, and piezoelectric constants are the proper ones. All are those of one domain, with no part from moving walls, hopping defects or a change of phase. Axes 1, 2 and 3 are x, y and z, which lie along or near each cell's a, b and c. In the polar phase a is the long axis, and c points along the polarisation as counted from the fluorite structure. The tetragonal phase has a cell like the fluorite's, and its fourfold axis is that of its largest shift, which is usually a. d33f is along c, with the plane across it clamped. A mean is a third of the trace. The effective polar frequency is that at which one vibration with all the Born charges' strength would give the ions' part of the permittivity. The shifts are means along axis 3, for a field or a strain along it, and linearity is tested only there. Coordinations are Hoppe's effective ones.", "known_errors": ["Mean errors of r²SCAN+rVV10 against measurements at room temperature, with marks that were set beforehand: monoclinic and polar fluorites' static permittivity, 17% on 4 values (mark 25%); bulk yttria-stabilised zirconia's static permittivity, 21% on 4 values (mark 20%) and 44% on 1 change with doping, which misses; doped tetragonal and cubic films' static permittivity, 41% on 6 values (mark 25%), which misses; yttria-stabilised zirconia's optical permittivity, 9% on 1 value (mark 10%).", "For HfO2 and its alloys alone, the sizes were off by these amounts: static permittivity −31 to +145% (8 values).", "For ZrO2 and its alloys alone, the sizes were off by these amounts: static permittivity −11 to +27% (6 values); optical permittivity +9% (1 value).", "Laboratories differ by up to about half on these permittivities. Stiffnesses, piezoelectric constants, strained films and uncompensated vacancies weren't checked against measurements.", "Against denser k-meshes, in one or two doped cells, the semilocal permittivities, stiffnesses and e33 moved by 0.2% at most, and the shears' e by under 2%, but the one k-point splits tetragonal HfO2's two equal principal values by up to 6%.", "In 16 polar cells VASP, along our DFT code's patterns of shifts, differed on average by 2.9% in the ions' part of ε33, 3.7% in e33 and 0.6% in C33.", "In 3 doped hafnias, the standard deviation between two or three quasi-random arrangements was 0 to 2% in the monoclinic phase's mean static permittivity, 1 to 5% in the polar one's, 18 to 39% in the tetragonal one's and 7 to 43% in e33.", "In 5 doped zirconias, the standard deviation between two or three quasi-random arrangements was 0 to 1% in the monoclinic phase's mean static permittivity, 1 to 10% in the polar one's, 2 to 7% in the tetragonal one's and 3 to 32% in e33."], "doubts": ["Some of these results are doubtful; see the notes after them."], "phases": {"polar orthorhombic (Pca2₁)": {"mean_static_permittivity": {"r²SCAN+rVV10": 24.3, "r²SCAN": 25.7, "PBEsol": 25.5, "LDA": 23.9, "HSE06": 25.3}, "static_permittivity_11_22_33": {"r²SCAN+rVV10": [19.2, 24.0, 29.7], "r²SCAN": [19.6, 25.5, 32.0], "PBEsol": [20.4, 25.6, 30.6], "LDA": [19.3, 23.9, 28.6], "HSE06": [19.1, 24.9, 31.9]}, "mean_optical_permittivity": {"r²SCAN+rVV10": 4.57, "r²SCAN": 4.54, "PBEsol": 4.96, "LDA": 4.97, "HSE06": 4.26}, "e33_C_per_m2": {"r²SCAN+rVV10": -1.72, "r²SCAN": -1.94, "PBEsol": -1.61, "LDA": -1.63, "HSE06": -2.22}, "e31_C_per_m2": {"r²SCAN+rVV10": -2.62, "r²SCAN": -3.18, "PBEsol": -2.47, "LDA": -1.84, "HSE06": -3.56}, "e32_C_per_m2": {"r²SCAN+rVV10": -1.76, "r²SCAN": -1.82, "PBEsol": -1.68, "LDA": -1.62, "HSE06": -1.89}, "e15_C_per_m2": {"r²SCAN+rVV10": -0.54, "r²SCAN": -0.66, "PBEsol": -0.52, "LDA": -0.36, "HSE06": -0.71}, "e24_C_per_m2": {"r²SCAN+rVV10": 0.6, "r²SCAN": 0.56, "PBEsol": 0.63, "LDA": 0.69, "HSE06": 0.44}, "d33_pm_per_V": {"r²SCAN+rVV10": -2.4, "r²SCAN": -3.1, "PBEsol": -2.2, "LDA": -2.5, "HSE06": -4.7}, "d31_pm_per_V": {"r²SCAN+rVV10": -8.0, "r²SCAN": -11.8, "PBEsol": -7.7, "LDA": -4.2, "HSE06": -15.8}, "d32_pm_per_V": {"r²SCAN+rVV10": -1.4, "r²SCAN": -0.5, "PBEsol": -1.4, "LDA": -1.9, "HSE06": 0.5}, "d15_pm_per_V": {"r²SCAN+rVV10": -11.2, "r²SCAN": -18.4, "PBEsol": -11.5, "LDA": -6.6, "HSE06": -25.6}, "d24_pm_per_V": {"r²SCAN+rVV10": 7.5, "r²SCAN": 7.1, "PBEsol": 8.4, "LDA": 8.5, "HSE06": 5.4}, "d33f_pm_per_V": {"r²SCAN+rVV10": -4.55, "r²SCAN": -5.27, "PBEsol": -4.43, "LDA": -4.29, "HSE06": -6.27}, "C11_C22_C33_GPa": {"r²SCAN+rVV10": [290, 373, 376], "r²SCAN": [252, 368, 365], "PBEsol": [281, 356, 360], "LDA": [327, 376, 380], "HSE06": [221, 369, 356]}, "C23_C13_C12_GPa": {"r²SCAN+rVV10": [128, 79, 116], "r²SCAN": [124, 60, 105], "PBEsol": [123, 80, 114], "LDA": [131, 99, 132], "HSE06": [119, 39, 95]}, "C44_C55_C66_GPa": {"r²SCAN+rVV10": [80, 51, 95], "r²SCAN": [78, 38, 88], "PBEsol": [74, 48, 91], "LDA": [79, 57, 101], "HSE06": [79, 30, 86]}, "Hill_bulk_and_shear_moduli_GPa": {"r²SCAN+rVV10": [184, 88], "r²SCAN": [169, 80], "PBEsol": [179, 83], "LDA": [200, 91], "HSE06": [154, 74]}, "gap_eV": {"r²SCAN+rVV10": 4.53, "r²SCAN": 4.56, "PBEsol": 4.0, "LDA": 3.99, "HSE06": 5.76}, "lattice_constants_A": {"r²SCAN+rVV10": [5.269, 4.99, 5.055], "r²SCAN": [5.295, 4.999, 5.07], "PBEsol": [5.26, 4.988, 5.05], "LDA": [5.202, 4.951, 5.006], "HSE06": [5.296, 4.993, 5.068]}, "what_explains_them_in_r²SCAN+rVV10": {"volume_per_cation_site_A3": 33.22, "density_g_per_cm3": 7.685, "by_element": {"Al": {"coordination": 5.4, "bond_A": 1.906, "bader_charge_e": 2.6, "mean_born_charge_e": 3.35, "shift_against_O_pm_per_MV_per_cm": 0.45, "shift_against_O_pm_per_percent_of_strain": -0.78}, "Hf": {"coordination": 6.4, "bond_A": 2.114, "bader_charge_e": 2.73, "mean_born_charge_e": 5.13, "shift_against_O_pm_per_MV_per_cm": 1.08, "shift_against_O_pm_per_percent_of_strain": -1.0}, "Zr": {"coordination": 6.4, "bond_A": 2.131, "bader_charge_e": 2.69, "mean_born_charge_e": 5.24, "shift_against_O_pm_per_MV_per_cm": 1.19, "shift_against_O_pm_per_percent_of_strain": -1.35}, "O": {"coordination": 3.2, "bond_A": 2.086, "bader_charge_e": -1.38, "mean_born_charge_e": -2.54}, "F": {"coordination": 2.3, "bond_A": 2.144, "bader_charge_e": -0.85, "mean_born_charge_e": -1.51, "shift_against_O_pm_per_MV_per_cm": -0.81, "shift_against_O_pm_per_percent_of_strain": 0.63}}, "largest_shear_stress_that_the_held_shape_leaves_GPa": 1.5, "anions'_mean_polar_shift_A": 0.196, "vacancies'_and_guest_anions'_sites": [{"what": "F", "bonded_sites": ["Al", "Hf", "Zr"], "nearest_dopant_A": 2.0}, {"what": "F", "bonded_sites": ["Hf", "Hf", "Zr"], "nearest_dopant_A": 4.2}, {"what": "F", "bonded_sites": ["Al", "Al", "Hf", "Zr"], "nearest_dopant_A": 2.1}, {"what": "F", "bonded_sites": ["Al", "Hf", "Zr"], "nearest_dopant_A": 2.1}], "effective_polar_frequency_per_cm": 287, "ions'_part_of_the_permittivity_33": {"linear": 25.2, "between fields of ±1 MV/cm": 25.3}, "with_the_ions_clamped": {"e33_C_per_m2": 0.47, "C33_GPa": 440}, "ions'_part_of_e33_C_per_m2": {"linear": -2.19, "between strains of ±0.5%": -2.2}}}, "tetragonal (P4₂/nmc)": {"mean_static_permittivity": {"r²SCAN+rVV10": 35.0, "r²SCAN": 33.1, "PBEsol": 35.8, "LDA": 32.1, "HSE06": 30.9}, "static_permittivity's_principal_values": {"r²SCAN+rVV10": [18.2, 40.2, 46.5], "r²SCAN": [18.1, 32.1, 49.2], "PBEsol": [19.5, 41.4, 46.4], "LDA": [19.1, 36.9, 40.4], "HSE06": [18.1, 30.3, 44.4]}, "mean_optical_permittivity": {"r²SCAN+rVV10": 4.58, "r²SCAN": 4.53, "PBEsol": 4.97, "LDA": 4.99, "HSE06": 4.26}, "Hill_bulk_and_shear_moduli_GPa": {"r²SCAN+rVV10": [177, 56]}, "gap_eV": {"r²SCAN+rVV10": 4.57, "r²SCAN": 4.64, "PBEsol": 4.05, "LDA": 4.01, "HSE06": 5.86}, "lattice_constants_A": {"r²SCAN+rVV10": [5.227, 5.035, 5.023], "r²SCAN": [5.284, 5.071, 5.011], "PBEsol": [5.214, 5.032, 5.021], "LDA": [5.148, 4.986, 4.988], "HSE06": [5.278, 5.066, 5.004]}, "share_of_Hf_and_Zr_with_eight_bonds_of_those_that_vacancies_allow": {"r²SCAN+rVV10": 0.54, "r²SCAN": 0.29, "PBEsol": 0.54, "LDA": 0.54, "HSE06": 0.29}, "what_explains_them_in_r²SCAN+rVV10": {"volume_per_cation_site_A3": 33.05, "density_g_per_cm3": 7.725, "by_element": {"Al": {"coordination": 5.0, "bond_A": 1.864, "bader_charge_e": 2.6, "mean_born_charge_e": 3.31, "shift_against_O_pm_per_MV_per_cm": 0.98}, "Hf": {"coordination": 6.3, "bond_A": 2.116, "bader_charge_e": 2.73, "mean_born_charge_e": 5.16, "shift_against_O_pm_per_MV_per_cm": 1.69}, "Zr": {"coordination": 6.4, "bond_A": 2.135, "bader_charge_e": 2.69, "mean_born_charge_e": 5.22, "shift_against_O_pm_per_MV_per_cm": 1.49}, "O": {"coordination": 3.1, "bond_A": 2.087, "bader_charge_e": -1.38, "mean_born_charge_e": -2.55}, "F": {"coordination": 1.8, "bond_A": 1.987, "bader_charge_e": -0.86, "mean_born_charge_e": -1.46, "shift_against_O_pm_per_MV_per_cm": -0.62}}, "largest_shear_stress_that_the_held_shape_leaves_GPa": 1.2, "anions'_mean_tetragonal_shift_along_a_b_c_A": [0.34, 0.02, 0.04], "vacancies'_and_guest_anions'_sites": [{"what": "F", "bonded_sites": ["Al", "Al", "Hf", "Hf"], "nearest_dopant_A": 2.1}, {"what": "F", "bonded_sites": ["Al", "Al", "Hf", "Zr"], "nearest_dopant_A": 2.1}, {"what": "F", "bonded_sites": ["Al", "Zr", "Zr", "Zr"], "nearest_dopant_A": 2.1}, {"what": "F", "bonded_sites": ["Hf", "Hf", "Zr", "Zr"], "nearest_dopant_A": 4.1}], "effective_polar_frequency_per_cm": 230, "ions'_part_of_the_permittivity_33": {"linear": 35.6, "between fields of ±1 MV/cm": 36.2}}}, "monoclinic (P2₁/c)": {"mean_static_permittivity": {"r²SCAN+rVV10": 17.6, "r²SCAN": 18.0, "PBEsol": 18.5, "LDA": 17.5, "HSE06": 17.7}, "static_permittivity's_principal_values": {"r²SCAN+rVV10": [14.8, 18.2, 19.9], "r²SCAN": [15.2, 18.7, 20.3], "PBEsol": [15.6, 19.1, 20.7], "LDA": [14.9, 18.1, 19.5], "HSE06": [15.0, 18.2, 19.7]}, "mean_optical_permittivity": {"r²SCAN+rVV10": 4.43, "r²SCAN": 4.41, "PBEsol": 4.8, "LDA": 4.8, "HSE06": 4.14}, "Hill_bulk_and_shear_moduli_GPa": {"r²SCAN+rVV10": [209, 88]}, "gap_eV": {"r²SCAN+rVV10": 4.46, "r²SCAN": 4.48, "PBEsol": 3.87, "LDA": 3.83, "HSE06": 5.65}, "lattice_constants_A": {"r²SCAN+rVV10": [5.332, 5.08, 5.104], "r²SCAN": [5.348, 5.092, 5.114], "PBEsol": [5.317, 5.074, 5.114], "LDA": [5.263, 5.032, 5.08], "HSE06": [5.342, 5.091, 5.105]}, "what_explains_them_in_r²SCAN+rVV10": {"angles_deg": [90.0, 90.0, 97.8], "volume_per_cation_site_A3": 34.24, "density_g_per_cm3": 7.456, "by_element": {"Al": {"coordination": 5.1, "bond_A": 1.88, "bader_charge_e": 2.6, "mean_born_charge_e": 3.35, "shift_against_O_pm_per_MV_per_cm": 0.54}, "Hf": {"coordination": 6.5, "bond_A": 2.118, "bader_charge_e": 2.73, "mean_born_charge_e": 5.1, "shift_against_O_pm_per_MV_per_cm": 0.55}, "Zr": {"coordination": 6.4, "bond_A": 2.124, "bader_charge_e": 2.68, "mean_born_charge_e": 5.13, "shift_against_O_pm_per_MV_per_cm": 0.55}, "O": {"coordination": 3.2, "bond_A": 2.085, "bader_charge_e": -1.38, "mean_born_charge_e": -2.51}, "F": {"coordination": 2.0, "bond_A": 2.066, "bader_charge_e": -0.85, "mean_born_charge_e": -1.47, "shift_against_O_pm_per_MV_per_cm": -0.13}}, "largest_shear_stress_that_the_held_shape_leaves_GPa": 0.4, "vacancies'_and_guest_anions'_sites": [{"what": "F", "bonded_sites": ["Al", "Hf", "Zr"], "nearest_dopant_A": 2.0}, {"what": "F", "bonded_sites": ["Al", "Hf", "Zr"], "nearest_dopant_A": 2.2}, {"what": "F", "bonded_sites": ["Al", "Al", "Hf", "Hf"], "nearest_dopant_A": 2.1}, {"what": "F", "bonded_sites": ["Al", "Zr", "Zr"], "nearest_dopant_A": 2.0}], "effective_polar_frequency_per_cm": 345, "ions'_part_of_the_permittivity_33": {"linear": 13.7, "between fields of ±1 MV/cm": 13.7}}}}, "changes": {"from": "Hf0.5Zr0.5O2, stress-free", "the polar phase's mean static permittivity": {"r²SCAN+rVV10": 1.4, "r²SCAN": 2.1, "PBEsol": 1.3, "LDA": 1.2, "HSE06": 2.6, "methods_agree_on_the_sign": "yes"}, "the polar phase's e33, in C/m²": {"r²SCAN+rVV10": -0.2, "r²SCAN": -0.57, "PBEsol": -0.17, "LDA": -0.02, "HSE06": -0.87, "methods_agree_on_the_sign": "yes"}, "the polar phase's d33 with its plane clamped, in pm/V": {"r²SCAN+rVV10": -0.67, "r²SCAN": -1.79, "PBEsol": -0.61, "LDA": -0.13, "HSE06": -2.95, "methods_agree_on_the_sign": "yes"}, "the tetragonal phase's mean static permittivity": {"r²SCAN+rVV10": -25.2, "r²SCAN": -44.2, "PBEsol": -27.6, "LDA": -14.1, "HSE06": -32.0, "methods_agree_on_the_sign": "yes"}, "the monoclinic phase's mean static permittivity": {"r²SCAN+rVV10": -0.9, "r²SCAN": -0.8, "PBEsol": -0.9, "LDA": -1.0, "HSE06": -0.4, "methods_agree_on_the_sign": "yes"}}, "r²SCAN+rVV10_structure_of_the_polar_phase": {"cell_A": [[10.537, 0.0, 0.0], [0.0, 9.979, 0.0], [0.0, 0.0, 10.11]], "fractional_positions": {"Al": "0.9714 0.0039 0.9857; 0.8012 0.4884 0.7377; 0.4558 0.5107 0.4940; 0.5074 0.2379 0.2192", "Hf": "0.9823 0.9910 0.5055; 0.0201 0.7637 0.2511; 0.9911 0.5000 0.4973; 0.0163 0.2548 0.7511; 0.7336 0.7496 0.5015; 0.7401 0.2727 0.5250; 0.5023 0.7422 0.7313; 0.5138 0.7651 0.2614; 0.4700 0.4724 0.0143; 0.5200 0.2684 0.7553; 0.2739 0.9972 0.2463; 0.2362 0.7580 0.0041; 0.2323 0.7666 0.5054; 0.2261 0.2470 0.0050", "Zr": "0.0170 0.7632 0.7607; 0.9824 0.4877 0.9997; 0.0114 0.2489 0.2468; 0.7617 0.9900 0.7488; 0.7719 0.9860 0.2425; 0.7501 0.7559 0.9960; 0.7635 0.4929 0.2560; 0.7349 0.2576 0.0062; 0.4954 0.9854 0.9877; 0.4875 0.0055 0.5012; 0.2654 0.9945 0.7578; 0.2696 0.4922 0.7530; 0.2586 0.4911 0.2572; 0.2372 0.2591 0.4967", "O": "0.8630 0.8618 0.8753; 0.8842 0.8548 0.6252; 0.8645 0.8521 0.3731; 0.9000 0.8638 0.1191; 0.9261 0.5948 0.8246; 0.8201 0.5896 0.5778; 0.9316 0.5937 0.3229; 0.8095 0.5853 0.0762; 0.8561 0.3603 0.8723; 0.9028 0.3665 0.6267; 0.8532 0.3588 0.3809; 0.8809 0.3542 0.1278; 0.9317 0.0924 0.8275; 0.8200 0.0993 0.5822; 0.9243 0.0915 0.3316; 0.8256 0.0889 0.0728; 0.6117 0.8556 0.8692; 0.6335 0.8855 0.6224; 0.6167 0.9052 0.3716; 0.6482 0.8727 0.1213; 0.5659 0.6439 0.5661; 0.6807 0.6618 0.3210; 0.5974 0.3704 0.9111; 0.6736 0.3798 0.6764; 0.6191 0.3776 0.1643; 0.6734 0.1365 0.8456; 0.5769 0.1640 0.5817; 0.5776 0.1359 0.0947; 0.3599 0.8541 0.8735; 0.3849 0.8638 0.6235; 0.3673 0.8653 0.3748; 0.4025 0.8526 0.1209; 0.4369 0.5902 0.8418; 0.3277 0.6095 0.5868; 0.4316 0.5999 0.3294; 0.3172 0.5879 0.0821; 0.3570 0.3537 0.8845; 0.4103 0.3817 0.6329; 0.3538 0.3852 0.3966; 0.3796 0.3355 0.1396; 0.4356 0.0914 0.8210; 0.3221 0.0990 0.5781; 0.4360 0.1152 0.3260; 0.3232 0.0827 0.0658; 0.1043 0.8994 0.8981; 0.1341 0.8972 0.6352; 0.1140 0.8983 0.3844; 0.1592 0.8721 0.1469; 0.1816 0.6603 0.8276; 0.0720 0.6616 0.5800; 0.1776 0.6545 0.3388; 0.0660 0.6529 0.0764; 0.1101 0.3916 0.8750; 0.1475 0.3953 0.6227; 0.1042 0.3870 0.3726; 0.1316 0.3852 0.1247; 0.1831 0.1620 0.8222; 0.0680 0.1573 0.5739; 0.1831 0.1586 0.3183; 0.0665 0.1373 0.0711", "F": "0.6917 0.6200 0.8177; 0.5692 0.6428 0.0773; 0.6044 0.4129 0.4263; 0.6807 0.1697 0.3331"}}, "notes_on_the_results": {"doubts": ["Of two searches for the stress-free polar phase, before any neutral vacancy was added, the less distorted cell was kept, which lay 17% of the way to another phase or variant. The other, at 40%, was 10 meV per formula unit lower in r²SCAN+rVV10.", "The polar phase's softest strain has a modulus of 49 GPa in r²SCAN+rVV10, 37 GPa in r²SCAN, 46 GPa in PBEsol, 54 GPa in LDA and 28 GPa in HSE06, so the constants d that involve it are uncertain.", "In every method the tetragonal cell has distorted with the cell's own period, and only 29 to 54% of the Hf and Zr that could have eight bonds keep them. That can halve its permittivity."]}, "run_times": ["one phase's search with PET-MAD, and its r²SCAN+rVV10 relaxations in our DFT code, 6 runs (96 atoms): 737 to 6,696 s each on 8 vCPUs (AMD EPYC, Intel Xeon).", "r²SCAN+rVV10 relaxations and responses to fields and strains, for 3 phases, in our DFT code (96 atoms): 2,604 s on 16 vCPUs (AMD EPYC).", "the phases relaxed again in r²SCAN, in our DFT code, with steps from PET-MAD (96 atoms): 210 s on 8 vCPUs (AMD EPYC).", "r²SCAN relaxations and responses to fields and strains, for 3 phases, in our DFT code (96 atoms): 2,259 s on 16 vCPUs (Intel Xeon).", "the phases relaxed again in PBEsol, in our DFT code, with steps from PET-MAD (96 atoms): 143 s on 8 vCPUs (AMD EPYC).", "PBEsol relaxations and responses to fields and strains, for 3 phases, in our DFT code (96 atoms): 2,133 s on 16 vCPUs (Intel Xeon).", "the phases relaxed again in LDA, in our DFT code, with steps from PET-MAD (96 atoms): 178 s on 8 vCPUs (AMD EPYC).", "LDA relaxations and responses to fields and strains, for 3 phases, in our DFT code (96 atoms): 1,296 s on 16 vCPUs (AMD EPYC).", "HSE06 relaxations and responses to fields and strains, for 3 phases, in our DFT code (96 atoms): 27,323 s on 16 vCPUs (Intel Xeon)."]}